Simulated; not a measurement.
{"formula": "Na3Bi2PuTe6", "space_group": "C2/m", "property": "refractive index and optical absorption", "method": {"name": "r²SCAN+rVV10 by independent particles, moved to HSE06's gap, without excitons, local fields, phonons or spin–orbit coupling", "program": "dft", "known_error": "We have no test on magnets, and in our tests on 54 other crystals with direct gaps over 1.2 eV, it missed the refractive index measured below the gap by 3% on average."}, "notes": ["Spin–orbit coupling, which is left out, splits a partly filled f shell, and may change the gap and this spectrum markedly.", "The onsets share the error of HSE06's gap. We have no test on such magnets, and in our tests on four magnetic dioxides of actinides HSE06 missed the measured gap by 0.3 eV on average.", "Coordinates of k are in the reciprocal axes of the conventional cell.", "The remaining notes are on the crystal's structure and ground state.", "A partly filled 5f shell has several states in r²SCAN, and a calculation can end in one that is up to 0.1 eV per atom above the lowest, with another gap and another ranking of the magnetic orders.", "With moments on an open 5f shell, the gap in r²SCAN+rVV10 was typically one to two thirds of HSE06's in our tests, both without spin–orbit coupling, which may narrow them.", "With spin–orbit coupling a gap in r²SCAN+rVV10 is usually too narrow, so it needn't be nearer the real one than the gap without.", "r²SCAN+rVV10 can choose the wrong magnetic order, or give one to a crystal that really has none."], "caution": "Some of these results are doubtful; see the notes after them.", "values": {"refractive_index_at_long_wavelengths": 2.95, "electronic_permittivity": 8.69, "refractive_index_at_589_nm": 3.34, "refractive_index_at_589_nm_by_polarisation": {"perpendicular to the ab plane": 3.1, "along b": 3.46, "along a": 3.46}, "birefringence_at_long_wavelengths": 0.222, "birefringence_at_589_nm": 0.366, "abbe_number": null, "onset_of_direct_absorption_at_1_per_μm_eV": 2.18, "onset_above_band_gap_eV": 0.11, "onset_of_direct_absorption_at_10_per_μm_eV": 3.06, "direct_absorption_at_589_nm_per_μm": 0.14, "efficiency_of_an_ideal_solar_cell_0.5_μm_thick_by_direct_absorption_percent": 15.4}, "structure": {"cell": {"a": 7.74, "b": 13.431, "c": 7.911, "beta": 109.06}, "sites": [["Na", "2a", 0, 0, 0], ["Na", "4g", 0, 0.3296, 0], ["Bi", "4h", 0, 0.1663, 0.5], ["Pu", "2d", 0, 0.5, 0.5], ["Te", "4i", 0.2457, 0, 0.7437], ["Te", "8j", 0.2464, 0.3326, 0.7391]], "relaxed_in": "r²SCAN+rVV10", "starting_structure": "a calculated one from the Alexandria database"}, "ground_state": {"method": "r²SCAN+rVV10", "program": "dft", "energy_above_hull_meV_per_atom": 3, "magnetic_order": "ferromagnetic", "kind_of_order_is_decided_in_this_method": false}, "notes_on_the_results": {"notes": ["Every transition is moved up by 1.14 eV, which makes the least direct gap 2.09 eV, as in HSE06. That is also its band gap, to within 0.02 eV.", "The transition across r²SCAN+rVV10's least direct gap, at the zone-boundary point k = (0.5, 0.5, 0), is forbidden or nearly so: its Kane energy 2|p|²/m is under 0.01 eV. The first transition at that point whose mean Kane energy is 1 eV or more lies 0.98 eV higher.", "Some polarisation reaches 1 per μm at 2.16 eV, and at 2.33 eV all of them do, a spread of 0.16 eV. The first polarisation lies at 15° from a and the last nearly perpendicular to the ab plane, 82° apart. In between, the strongest absorption falls back to 1.8 per μm, at 2.27 eV.", "Up to 9 eV, the mean ε₂, smoothed by 0.1 eV, has peaks of 25 at 4.2 eV and 5.7 at 7.1 eV.", "Light of 589 nm lies above the direct gap, so the index there is the real part of a complex one, which we haven't tested and which can change fast with the wavelength. The mean index rises by 0.3074 from 656 to 486 nm, for an Abbe number of 7.6, which doesn't count, since the crystal absorbs at or near those wavelengths.", "Sunlight (AM1.5G) offers 13.0 mA/cm² above the band gap of 2.07 eV, of which a film 500 nm thick on a mirror, with no reflection at its front, absorbs 9.5. With only the radiative loss of a perfect absorber with that gap, a film's efficiency would be 15.4%. That is as uncertain as the absorption near the edge.", "The shift exceeds the gap that it corrects, so the strength of the absorption near the edge is uncertain. Where that absorption is strong, the index is uncertain too, even at long wavelengths. In a magnet one shift for all transitions is crude, and those within an ion's own shell, which colour many such crystals, are missing. With Bi and Pu, spin–orbit coupling could lower the edge by anything from almost nothing to about 1.2 eV, and no value from this spectrum is corrected for that. If p, d or f levels of Bi, Pu and Te form a band edge, spin–orbit coupling mixes them, which can brighten a weak or forbidden transition, though not one that parity forbids, and can shrink the spread between polarisations. r²SCAN+rVV10 misplaces the f levels of Pu, so the transitions from or to them are unreliable.", "The remaining notes are on the crystal's structure and ground state.", "The ground state's moments on plutonium are the spins alone, without the orbital moments that spin–orbit coupling brings. The real moments on plutonium, and their order, may be quite different, or they may vanish.", "The magnetic order is undecided, since the lowest states are too close to rank with confidence.", "The magnetic order is in doubt, since the runs that ranked the orders may have filled the orbitals differently."]}, "run_times": {"this_property": ["HSE06 single point with band energies, 2 runs (12 atoms, 3×3×3 k-mesh, bands at 7 k-points, spin-polarised): 14 to 21 min each on 16 vCPUs (Intel Xeon).", "PBEsol+U single point, 3 runs (12 atoms, 8 k-points, spin-polarised): 24 s to 2.0 min each on 4 vCPUs (Intel Xeon), summing to 3.2 min.", "PBEsol+U search for the lowest filling of the orbitals (12 atoms, 8 k-points, spin-polarised, light settings): 5.8 min on 4 vCPUs (Intel Xeon).", "r²SCAN+rVV10 single point with independent-particle optics, 2 runs (12 atoms, 108 k-points, spin-polarised): 3.5 min (1 k-point for the optics, 32 empty bands) and 16 min (80 empty bands, k·p interpolation between the k-points) on 16 vCPUs (Intel Xeon).", "Together these used 15 vCPU-hours."]}}